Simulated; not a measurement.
{"formula": "Mn2N", "space_group": "P4_2/mnm", "property": "band gap", "method": {"name": "HSE06, without phonons or spin–orbit coupling", "program": "dft", "known_error": "In our tests HSE06 left no gap in two magnets that are measured to have one of about 1 eV or more."}, "notes": ["The calculation keeps the crystal's symmetry, so it could miss a gap that needs orbitals or charges to order, or atoms to pair.", "The remaining notes are on the crystal's structure and ground state.", "r²SCAN can give a metal moments that are too large, or that the real one lacks, and can choose the wrong order.", "r²SCAN's large moments on Mn made several metals' volumes over 5% too large in our tests."], "structure": {"cell": {"a": 4.81, "c": 2.951}, "sites": [["Mn", "4f", 0.2972, 0.2972, 0], ["N", "2a", 0, 0, 0]], "relaxed_in": "r²SCAN", "starting_structure": "a calculated one from the Alexandria database"}, "values": {"band_gap_eV": 0.0}, "ground_state": {"method": "r²SCAN", "program": "dft", "energy_above_hull_meV_per_atom": 5, "band_gap_eV": 0.0, "magnetic_order": "antiferromagnetic"}, "notes_on_the_results": {"notes": ["The bands touch, cross or nearly do, so any gap is under 0.05 eV.", "The band edges aren't followed once the gap has closed, so how far the bands overlap or have crossed is unknown.", "The remaining notes are on the crystal's structure and ground state.", "The crystal's relaxation began in space group Pnnm with 6 atoms in the primitive cell, and ended within 0.03 Å of the higher symmetry of space group P4_2/mnm."]}, "run_times": {"this_property": ["HSE06 single point with band energies, 2 runs (12 atoms, 5×5×5 k-mesh, spin-polarised): 96 s (bands at 11 k-points) and 1.8 min (bands at 16 k-points) on 16 vCPUs (AMD EPYC).", "PBEsol+U single point, 2 runs (12 atoms, 3×3×3 k-mesh, spin-polarised): 6 s each on 4 vCPUs (AMD EPYC).", "PBEsol+U search for the lowest filling of the orbitals (12 atoms, 3×3×3 k-mesh, spin-polarised, light settings): 7 s on 4 vCPUs (AMD EPYC).", "HSE06 single point with band energies (12 atoms, 5×5×5 k-mesh, bands at 11 k-points, spin-polarised): 8.8 min on 16 vCPUs (AMD EPYC).", "Together these used 3.3 vCPU-hours."]}}